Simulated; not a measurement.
{"formula": "SnSe", "space_group": "R3m", "property": "dielectric response", "method": {"name": "r²SCAN perturbation theory for the field, and r²SCAN+rVV10 finite displacements for the vibrations, at 0 K", "program": "dft", "known_error": "In our tests against measurements, in r²SCAN, electronic permittivities were typically 5% off (81 crystals)."}, "notes": ["The remaining notes are on the crystal's structure and ground state.", "With spin–orbit coupling a gap in r²SCAN+rVV10 is usually too narrow, so it needn't be nearer the real one than the gap without."], "caution": "Some of these results are doubtful; see the notes after them.", "structure": {"cell": {"a": 4.224, "c": 10.494}, "sites": [["Sn", "3a", 0, 0, 0], ["Se", "3a", 0, 0, 0.4836]], "relaxed_in": "r²SCAN+rVV10", "starting_structure": "a calculated one from the Alexandria database"}, "values": {"static_permittivity": null, "electronic_permittivity": null, "ionic_permittivity": null, "refractive_index": null, "principal_refractive_indices": null, "birefringence": null, "reflectance_below_the_gap": null, "electronic_polarisability_Å3_per_formula_unit": null, "static_permittivity_tensor": null, "electronic_permittivity_tensor": null, "born_charges_e": null, "infrared_active_frequencies_cm-1": null, "permittivity_that_each_adds": null, "other_optical_frequencies_cm-1": null, "highest_polar_longitudinal_frequency_cm-1": null}, "ground_state": {"method": "r²SCAN+rVV10", "program": "dft", "energy_above_hull_meV_per_atom": 40, "magnetic_order": "none"}, "notes_on_the_results": {"notes": ["The numbers that follow are only as calculated, and are too unsure to count as results. In r²SCAN+rVV10 the least direct gap is only 0.17 eV, under our limit of 0.3 eV, below which the response to a field may not be converged.", "Electronic permittivity ε∞, with the ions held: 49.03 in the plane of a and b and 50.71 along c, with a mean of 49.59. Well below the gap and above the vibrations, the mean gives a refractive index of 7.042, and the birefringence is 0.119, with the higher index for a field along c. The least direct gap is only 0.17 eV in r²SCAN+rVV10, whose gaps are usually too narrow, so the electronic permittivity and the figures that grow with it may be too large. In our tests r²SCAN's ε∞ was 7% above measurement in GaAs, but 29% in Cu₂O, whose band edge has d states.", "Born charges in e, as means over directions: Sn +5.53, Se −5.53. For a shift and a field along c they are +5.14 and −5.14.", "Static permittivity, with the ions free and the cell held: 531 in the plane of a and b and 170 along c, with a mean of 411. Of the 361 that the ions add to the mean permittivity, 322 comes from the vibration at 36 cm⁻¹ (kinetic energy 60% Se and 40% Sn) and 39.7 from that at 65 cm⁻¹ (60% Se and 40% Sn). The polar vibrations' mean frequency, weighted by what each adds and taken over inverse squares, is 38 cm⁻¹.", "Optical vibrations at Γ, without the longitudinal shift, in cm⁻¹: 36* (×2), 65*. Those marked * are infrared-active. The lowest optical vibration's kinetic energy is 60% Se and 40% Sn, and the highest one's 60% Se and 40% Sn. With the field that a long polar wave brings, the highest frequency in any direction is 119 cm⁻¹.", "Spin–orbit coupling closes the gap in r²SCAN+rVV10, so these values, which leave it out, may be far off.", "The remaining notes are on the crystal's structure and ground state.", "The crystal lies 40 meV per atom above another structure of this formula, one from the Materials Project in space group Pnma.", "In r²SCAN+rVV10, a gap as narrow as this crystal's is often half the real one, or less."]}, "run_times": {"this_property": ["r²SCAN+rVV10 finite-difference Γ-point phonons with their ground state, 2 runs (2 atoms): 11 s (9×9×9 k-mesh) and 30 s (14×14×14 k-mesh) on 16 vCPUs (Intel Xeon).", "r²SCAN DFPT permittivity and Born charges with their ground state (2 atoms, 9×9×9 k-mesh, 14×14×14 k-mesh for the density and further k-points of its own for the field's response): 2.6 min on 4 vCPUs (Intel Xeon).", "Together these used 21 vCPU-minutes."]}}